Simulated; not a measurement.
{"formula": "DyZnAl", "space_group": "P6_3/mmc", "property": "optical response and colour of a metal", "method": {"name": "r²SCAN", "program": "our DFT code", "known_error": "In our tests on 21 metals, its reflectance near 633 nm missed the measured one by 4 percentage points in the median, but by 19 to 28 in copper, TiN and AuAl₂, and in an earlier test by 38 in VN."}, "notes": ["The spectrum is that of independent particles, without local fields or spin–orbit coupling. The free electrons' damping isn't calculated, but taken as 0.1 eV. The transitions between bands are smeared by 0.1 eV, and their lifetimes, which would smooth peaks and dips, are left out.", "A reflectance is a flat surface's at normal incidence, and the colour is that of its mirror reflection in daylight. They and ε are means over polarisations. The film is free-standing and has that mean ε, and the sunlight is AM1.5G. The sphere is far smaller than the wavelength, and a value for a range is a mean over photon energy. The dip is the lowest clear local minimum from 390 to 750 nm, and its place is only rough.", "The 4f electrons of Dy are held in the core, so every transition from or to them is missing.", "The lowest plasmon is taken as the first energy at which ε₁ rises through zero with an ε₂ under 2, or under 5 if that zero is sharp. The strongest peak of energy loss can lie far higher. Over 8 eV ε₁ often grazes zero, so the plasmon can be many eV wide, and another zero could have counted. Its energy hasn't been tested against measurement.", "The remaining notes are on the crystal's structure and ground state.", "A real form can lie above another if it is made at high pressure or temperature. DFT can also misrank two forms, as r²SCAN puts rutile above anatase, and hcp Co above bcc.", "Dy is calculated as trivalent, with its 4f electrons held in the core, so their moment and levels are left out. Its PAW file is pslibrary's, regenerated with an added f projector that was set by agreement with VASP."], "caution": "The crystal's structure or ground state is in some doubt; see the notes after the results.", "structure": {"cell": {"a": 4.432, "c": 7.213}, "sites": [["Dy", "2a", 0, 0, 0], ["Zn", "2c", "1/3", "2/3", 0.25], ["Al", "2d", "1/3", "2/3", 0.75]], "relaxed_in": "r²SCAN", "starting_structure": "a calculated one from the Materials Project"}, "values": {"unscreened_plasma_energy_of_free_electrons_eV": 4.39, "least_unscreened_plasma_energy_over_polarisations_eV": 3.81, "polarisation_of_plasmon_and_onset": "across c", "lowest_plasmon_eV": 13.83, "interband_onset_eV": null, "reflectance_percent": {"450 nm": 35, "550 nm": 43, "633 nm": 51, "650 nm": 53}, "permittivity_at_633_nm": {"ε1": -3.5, "ε2": 11}, "dip_in_reflectance": {"wavelength_nm": 480, "reflectance_percent": 30}, "interband_ε2": {"0.5 eV": 32, "0.75 eV": 13, "1 eV": 15, "1.25 eV": 29, "1.5 eV": 21, "2 eV": 11, "3 eV": 13, "5 eV": 8.5}, "plasmonic_quality_−ε1/ε2_at_633_nm": 0.3, "colour_CIELAB": {"L*": 71, "a*": 6, "b*": 10, "C*": 11}, "sunlight_absorbed_by_an_opaque_piece_percent": 45, "daylight_through_a_10_nm_film_percent": 43, "width_of_hyperbolic_range_eV": 0.0, "absorption_of_a_small_sphere_in_water_um2_per_um3": {"400 to 700 nm": 19, "700 to 1350 nm": 6.5}, "mean_interband_ε2_from_800_to_2500_nm": 20}, "ground_state": {"method": "r²SCAN", "program": "our DFT code", "energy_above_hull_meV_per_atom": 13, "magnetic_order_without_4f_moments": "none"}, "notes_on_the_results": {"notes": ["The free electrons' plasma energy is 4.39 eV (4.7 across c and 3.8 along c). The plasmon is given for light polarised across c, where the crystal conducts best. That polarisation's ε₁ first rises through zero at 0.92 eV, but with an ε₂ of 13 that is too damped to count as a plasmon. The lowest zero that is sharp, or has little loss, is the plasmon at 13.83 eV.", "Up to 8 eV, the mean ε₂ of the transitions between bands has local peaks of 30 at 1.3 eV and 16 at 4.1 eV. For light polarised across c, the ε₂ of the transitions between bands is already over 1 at 0.3 eV, the lowest energy that is looked at, so no onset is given. A clear window, in which it stays under 1 just above the plasmon, is looked for only where the plasmon lies under 5 eV.", "At 633 nm, by axis, ε is −2.6 + 8.7i across c and −5.2 + 17i along c. Depending on the polarisation, it reflects 47% across c and 58% along c, a contrast of 10 points by the unrounded values.", "Between 0.5 and 5 eV, a small sphere of it in water absorbs with its most prominent peak at 2.40 eV, where its cross-section for each volume is 24 μm² per μm³ and ε is −3.8 + 8.5i for the polarisation that absorbs most. By 5 eV that cross-section has risen further, to 64. The sphere's plasmon needs ε₁ near −3.5 and a small ε₂.", "From 3.10 eV to 4.13 eV, ε₁ is negative for one polarisation and positive for another, and that is the widest of several such stretches. But to count as hyperbolic it has to be larger in size than ε₂ in both, and no such range is 0.05 eV wide. Within that stretch it comes nearest at 3.40 eV, where ε is 5.8 + 13i across c and −2.2 + 12i along c.", "The remaining notes are on the crystal's structure and ground state.", "Another structure of this formula, one built by analogy with a form of SmZnAl, in space group C2/m, lies 6 meV per atom below the crystal."]}, "run_times": {"this_property": ["Our DFT code, r²SCAN single point with independent-particle optics (6 atoms, 600 k-points, 46 empty bands): 7.9 min on 4 vCPUs (AMD EPYC)."]}}